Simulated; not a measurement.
{"formula": "Nb5Ir", "space_group": "Cmmm", "property": "electric field gradients and quadrupole couplings", "method": {"name": "r²SCAN", "program": "dft", "known_error": "These runs use's own PAW data, which differ from the ground state's."}, "notes": ["The gradients are for atoms at rest. Vzz is the tensor's principal value of largest size. A coupling is the size of eQVzz/h, for the isotope's tabulated quadrupole moment Q (Stone, IAEA, INDC(NDS)-0833, 2021). A site's number counts its element's sites in the structure's order.", "Spin–orbit coupling is left out, which can move the gradients at and beside Ir. In our tests it moved some heavy elements' by next to nothing, and Bi's in Bi₂Se₃ by over half."], "caution": "Some of these results are doubtful; see the notes after them.", "values": {"sites": {"Nb1": {"Vzz_1e21_V_per_m2": 2.08, "asymmetry": 0.65, "isotope": "93Nb", "quadrupole_coupling_size_MHz": 16.1, "highest_NQR_line_MHz": 2.58}, "Nb2": {"Vzz_1e21_V_per_m2": 2.09, "asymmetry": 0.22, "isotope": "93Nb", "quadrupole_coupling_size_MHz": 16.2, "highest_NQR_line_MHz": 2.69}, "Nb3": {"Vzz_1e21_V_per_m2": -3.66, "asymmetry": 0.14, "isotope": "93Nb", "quadrupole_coupling_size_MHz": 28.3, "highest_NQR_line_MHz": 4.71}, "Ir": {"Vzz_1e21_V_per_m2": 27.6, "asymmetry": 0.21, "Vzz_axis": "along c", "isotope": "191Ir", "quadrupole_coupling_size_MHz": 544, "highest_NQR_line_MHz": 274}}}, "structure": {"cell": {"a": 4.603, "b": 13.726, "c": 3.271}, "sites": [["Nb", "2a", 0, 0, 0], ["Nb", "4i", 0, 0.3357, 0], ["Nb", "4j", 0, 0.1643, 0.5], ["Ir", "2c", 0.5, 0, 0.5]], "relaxed_in": "r²SCAN", "starting_structure": "a calculated one from the Alexandria database"}, "ground_state": {"method": "r²SCAN", "program": "dft", "energy_above_hull_meV_per_atom": 55, "magnetic_order": "none"}, "notes_on_the_results": {"notes": ["By Löwdin's projections in the DFT code, Ir's d orbitals hold 7.85 electrons, and dxy + dx²−y² − (dxz + dyz)/2 − dz² is −0.01, with z along the axis of Vzz. These counts move charge from anions to cations, so they compare only between sites with like neighbours, and to about 0.03 electron. A positive imbalance makes Vzz more positive, but uneven p orbitals, which aren't counted, often outweigh it.", "The gradient at Ir is less sure than the known error says.", "At Nb1, Nb2 and Nb3, a coarser mesh of k-points may change the gradient by up to a quarter, or by 0.04 × 10²¹ V/m² where it is small.", "The remaining notes are on the crystal's structure and ground state.", "Another structure of this formula, one from Alexandria in space group Cmmm too but with its atoms arranged differently, lies 28 meV per atom below the crystal."]}, "run_times": {"this_property": ["r²SCAN single point with electric field gradients (6 atoms, 3,900 k-points): 79 s on 4 vCPUs (Intel Xeon).", "r²SCAN single point with electric field gradients on a coarser k-mesh as a check (6 atoms, 1,800 k-points): 44 s on 4 vCPUs (Intel Xeon).", "r²SCAN single point (6 atoms, 864 k-points): 30 s on 4 vCPUs (Intel Xeon).", "Together these used 10 vCPU-minutes."]}}